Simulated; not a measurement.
{"formula": "Cu2Al2TeSe3", "space_group": "C2", "property": "surface energy and band edges", "of": {"face": "(2 0 -1)", "terminations": ["Cu, with Se at 0.54 Å beneath it as cut", "Se, with Al at 0.58 Å beneath it as cut"]}, "method": {"name": "r²SCAN on a slab, with HSE06 for the band edges that are marked so", "program": "dft", "known_error": "In our tests on ten faces, ionisation energies were on average 0.4 eV off in HSE06 and 0.8 in r²SCAN, and up to 1.1 and 1.7 too low (MgO), and seven faces' affinities 0.3 and 0.4 eV off on average, and up to 0.9 and 1.2; the surface energy is untested."}, "notes": ["The cut breaks 5.5 Cu–Se (2.44 to 2.45 Å), 2.8 Al–Se (2.41 Å) and 2.8 Cu–Te (2.55 Å) bonds per nm², for the two new faces together.", "The slab's two sides differ, so its energy and stress are their means, and any pair of numbers is in the order of the terminations.", "The slab is bare and stoichiometric. A learned potential (PET-OMat) chose its cut and starting positions, from which r²SCAN relaxed it, with its middle held. A reconstruction may have been missed.", "The values leave out spin–orbit coupling.", "The remaining notes are on the crystal's structure and ground state.", "r²SCAN puts Cu's and Ag's filled d levels too high, so such a compound's gap is typically 0.6 to 1.1 eV too narrow, and can close."], "caution": "Some of these results are doubtful; see the notes after them.", "structure": {"cell": {"a": 12.59, "b": 5.707, "c": 5.71, "beta": 116.33}, "sites": [["Cu", "4c", 0.1308, 0, 0.8678], ["Al", "4c", 0.1294, 0.5241, 0.3908], ["Te", "2a", 0, 0.2559, 0], ["Se", "2b", 0, 0.7636, 0.5], ["Se", "4c", 0.25, 0.2647, 0.746]], "relaxed_in": "r²SCAN", "starting_structure": "a calculated one from the Open Quantum Materials Database", "slab": {"atoms": 32, "thickness_A": 20.3, "surface_cell": {"a": 5.71, "b": 6.96, "gamma": 114.2}}}, "values": {"mean_surface_energy_J_per_m2": 0.43, "ionisation_energy_eV": [5.13, 5.33], "electron_affinity_eV": [3.75, 3.95], "ionisation_energy_hse06_eV": [5.71, 5.89], "electron_affinity_hse06_eV": [3.62, 3.8], "mean_tensile_surface_stress_averaged_over_directions_N_per_m": -0.1, "outer_atoms_move_out_from_slab_middle_A": [{"Cu": -0.98}, {"Se": -0.14}]}, "ground_state": {"method": "r²SCAN", "program": "dft", "energy_above_hull_meV_per_atom": 16, "magnetic_order": "none"}, "notes_on_the_results": {"notes": ["Relaxing moves Cu atoms by up to 1.2 Å, so the values are of a face that has rearranged, and may no longer end as it was cut."]}, "run_times": {"this_property": ["The learned potential PET-OMat, first guess at the structure, which DFT may not use (8 atoms): 8 s on 4 vCPUs (AMD EPYC).", "The learned potential PET-OMat, screening and relaxations of candidate slabs, 3 runs (at most 128 atoms): from 49 s (1 face) to 4.5 min (15 faces) on 16 vCPUs (AMD EPYC), summing to 6.4 min.", "r²SCAN single point, 10 runs (12 k-points, cell with vacuum): from 23 s to 30 s (both of those: 32 atoms) on 16 vCPUs (AMD EPYC), summing to 4.2 min.", "r²SCAN single point, 9 runs: from 9 s (8 atoms, 60 k-points) to 40 s (24 atoms, 6 k-points, cell with vacuum) on 4 vCPUs (AMD EPYC), summing to 4.0 min.", "r²SCAN relaxation in a fixed cell, 2 runs (24 atoms, 9 k-points, cell with vacuum, 5 steps): 2.0 to 3.0 min each on 4 vCPUs.", "r²SCAN relaxation in a fixed cell, 6 runs (9 k-points, cell with vacuum): from 25 s (24 atoms, 5 steps) to 38 s (32 atoms, 5 steps) on 16 vCPUs (AMD EPYC), summing to 2.9 min.", "r²SCAN single point with band energies, 4 runs (32 atoms, 12 k-points, bands at 29 k-points, cell with vacuum): 56 to 65 s each on 16 vCPUs (AMD EPYC), summing to 4.0 min.", "r²SCAN single point with band energies, 2 runs (8 atoms, bands at 1 k-point): 16 s (48 k-points) and 18 s (75 k-points) on 4 vCPUs (AMD EPYC).", "HSE06 single point with band energies (8 atoms, 75 k-points, bands at 2 k-points): 34 s on 16 vCPUs (AMD EPYC).", "HSE06 single point, 4 runs (24 atoms, 6 k-points, cell with vacuum): 6.2 to 7.2 min each on 16 vCPUs (AMD EPYC), summing to 27 min.", "Together these used 13 vCPU-hours.", "These runs were for 4 cuts of its faces together."]}}